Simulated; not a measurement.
{"formula": "NaBi2IrO6", "space_group": "P2_1/c", "property": "electric field gradients and quadrupole couplings", "method": {"name": "r²SCAN", "program": "dft", "known_error": "These runs use the DFT code's usual PAW data, as the ground state did."}, "notes": ["Spin–orbit coupling is left out, which can move the gradients at and beside Bi and Ir. In our tests it moved some heavy elements' by next to nothing, and Bi's in Bi₂Se₃ by over half.", "The gradients are those of the magnetic state, whose order, uneven filling of the orbitals or slight distortion can give a site a gradient or an asymmetry that the structure's symmetry forbids. Where it makes a site's atoms differ, the largest is given. An NQR line leaves out the hyperfine field of that order, which would split it.", "The gradient at Ir depends on how its open d shell is filled, which spin–orbit coupling, left out here, can change. In our tests on four salts of Fe with nearly degenerate d orbitals, the splittings were mostly 1.6 to 3 times too large.", "The remaining notes are on the crystal's structure and ground state.", "The magnetic orders were compared without spin–orbit coupling, which is strong on Ir, and can change which is lowest.", "r²SCAN can choose the wrong magnetic order, or give one to a crystal that really has none."], "caution": "Some of these results are doubtful; see the notes after them.", "structure": {"cell": {"a": 5.5, "b": 6.154, "c": 9.792, "beta": 124.6}, "sites": [["Na", "2a", 0, 0, 0], ["Bi", "4e", 0.2214, 0.0676, 0.7227], ["Ir", "2d", 0.5, 0, 0.5], ["O", "4e", 0.1618, 0.1564, 0.4817], ["O", "4e", 0.2461, 0.7523, 0.416], ["O", "4e", 0.3933, 0.0758, 0.2734]], "relaxed_in": "r²SCAN", "starting_structure": "a calculated one from the Open Quantum Materials Database"}, "values": {"sites": {"Na": {"Vzz_1e21_V_per_m2": 1.1, "asymmetry": 0.91, "isotope": "23Na", "quadrupole_coupling_size_MHz": 2.77, "highest_NQR_line_MHz": 1.56}, "Bi": {"Vzz_1e21_V_per_m2": -30.2, "asymmetry": 0.26, "Vzz_axis": "at 16° to its shortest bond (to O)", "isotope": "209Bi", "quadrupole_coupling_size_MHz": 308, "highest_NQR_line_MHz": 51.1}, "Ir": {"Vzz_1e21_V_per_m2": 3.51, "asymmetry": 0.76, "isotope": "191Ir", "quadrupole_coupling_size_MHz": 69.3, "highest_NQR_line_MHz": 37.8}, "O1": {"Vzz_1e21_V_per_m2": 5.67, "asymmetry": 0.95, "isotope": "17O", "quadrupole_coupling_size_MHz": 3.51, "highest_NQR_line_MHz": 0.935}, "O2": {"Vzz_1e21_V_per_m2": -4.56, "asymmetry": 0.53, "isotope": "17O", "quadrupole_coupling_size_MHz": 2.82, "highest_NQR_line_MHz": 0.807}, "O3": {"Vzz_1e21_V_per_m2": -6.55, "asymmetry": 0.73, "isotope": "17O", "quadrupole_coupling_size_MHz": 4.05, "highest_NQR_line_MHz": 1.12}}}, "ground_state": {"method": "r²SCAN", "program": "dft", "energy_above_hull_meV_per_atom": 0, "magnetic_order": "antiferromagnetic"}, "notes_on_the_results": {"notes": ["The gradients are for atoms at rest. Vzz is the tensor's principal value of largest size. A coupling is the size of eQVzz/h, for the isotope's tabulated quadrupole moment Q (Stone, IAEA, INDC(NDS)-0833, 2021, and for Bi arXiv:2503.19488). A site's number counts its element's sites in the structure's order.", "By Löwdin's projections in the DFT code, Bi's p orbital along the axis of Vzz holds 0.62 electrons, and the two across it 0.53 each on average. These counts move charge from anions to cations, so they compare only between sites with like neighbours, and to about 0.03 electron. In our tests an imbalance of under 0.2 electron followed the gradient poorly.", "The gradient at Ir is less sure than the known error says.", "Where the asymmetry is near 1, Vzz's sign and axis say little.", "The remaining notes are on the crystal's structure and ground state.", "Without a U, the gap in r²SCAN of a compound with moments on an open d shell can be several times too narrow.", "We don't give the band gap with spin–orbit coupling, which is in doubt."]}, "run_times": {"this_property": ["r²SCAN single point with electric field gradients (20 atoms, 140 k-points, spin-polarised): 1.9 min on 4 vCPUs (Intel Xeon).", "r²SCAN single point (20 atoms, 140 k-points, spin-polarised): 58 s on 16 vCPUs (Intel Xeon).", "Together these used 23 vCPU-minutes."]}}